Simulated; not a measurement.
{"formula": "LiAuAl", "space_group": "P6_3/mmc", "property": "Bader charges", "method": {"name": "r²SCAN, with Bader's analysis of the density", "program": "our DFT code", "known_error": "In our tests on over 100 crystals, our DFT code's and VASP's mean charges of an element differed by 0.01 e in the median, and by about 0.3 e at most, in perchlorates, where our DFT code's match a calculation with all the electrons."}, "notes": ["A Bader charge is not an oxidation state: in a salt it's usually smaller, and in an alloy it also counts how the atoms share the space.", "Our own script averages the atoms' charges, and gives any maximum of the density on a bond between two like atoms of a non-metal or metalloid to those atoms.", "Electrons between the atoms, as in an electride, count as an atom's unless the density has a maximum there.", "The values leave out spin–orbit coupling."], "caution": "The crystal's structure or ground state is in some doubt; see the notes after the results.", "values": {"mean_charges_e": {"Li": 0.86, "Au": -2.44, "Al": 1.59}, "mean_basin_volumes_Å3": {"Li": 3.5, "Au": 34.2, "Al": 9.4}}, "structure": {"cell": {"a": 4.458, "c": 5.469}, "sites": [["Li", "2a", 0, 0, 0], ["Au", "2c", "1/3", "2/3", 0.25], ["Al", "2d", "1/3", "2/3", 0.75]], "relaxed_in": "r²SCAN", "starting_structure": "a calculated one from the Open Quantum Materials Database"}, "ground_state": {"method": "r²SCAN", "program": "our DFT code", "energy_above_hull_meV_per_atom": 0, "magnetic_order": "none"}, "notes_on_the_results": {"notes": ["The remaining notes are on the crystal's structure and ground state.", "Learned potentials relaxed some other structures of this formula and put them higher, and DFT didn't calculate them, so one may still be lower."]}, "run_times": {"this_property": ["Our DFT code, r²SCAN single point with Bader charges (6 atoms, 1,089 k-points): 14 s on 4 vCPUs (Intel Xeon)."]}}